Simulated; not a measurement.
{"formula": "Li2WO3(TeO3)", "space_group": "P2_1/c", "property": "relaxed structure and ground state", "method": {"name": "PBEsol", "program": "dft", "in_general": "The crystal is relaxed with density functional theory in a plane-wave PAW code, using PBEsol, a GGA functional, with spin. DFT starts from a learned potential's guess (PET-MAD or PET-OMat) where that lies near the starting structure, and from the starting structure too where the guess goes far. A few collinear magnetic orders are tried wherever a moment survives, and the relaxation keeps the starting symmetry unless such an order lowers it. All this is at 0 K, for perfectly ordered crystals, without zero-point energy, spin–orbit coupling, a Hubbard U or long-range dispersion forces."}, "values": {"volume_Å3_per_atom": 12.03, "density_g_per_cm3": 5.82, "formation_energy_eV_per_atom": -1.924, "band_gap_eV": 3.4, "least_direct_gap_eV": 3.44, "magnetic_order": "none"}, "structure": {"cell": {"a": 5.351, "b": 12.959, "c": 8.493, "beta": 125.24}, "sites": [["Li", "4e", 0.0479, 0.0673, 0.2401], ["Li", "4e", 0.2662, 0.1486, 0.0244], ["W", "4e", 0.4768, 0.0948, 0.7579], ["Te", "4e", 0.1824, 0.7028, 0.9312], ["O", "4e", 0.139, 0.058, 0.7469], ["O", "4e", 0.1857, 0.6942, 0.7019], ["O", "4e", 0.2284, 0.2487, 0.6957], ["O", "4e", 0.3094, 0.0211, 0.1589], ["O", "4e", 0.332, 0.097, 0.5101], ["O", "4e", 0.3297, 0.655, 0.4656]], "relaxed_in": "PBEsol", "starting_structure": "a measured one from the Crystallography Open Database", "before_relaxation": {"space_group": "P2_1/c", "cell": {"a": 5.395, "b": 12.944, "c": 8.527, "beta": 124.87}, "sites": [["Li", "4e", 0.043, 0.068, 0.2361], ["Li", "4e", 0.265, 0.146, 0.0212], ["W", "4e", 0.4721, 0.0929, 0.7549], ["Te", "4e", 0.1828, 0.7042, 0.9321], ["O", "4e", 0.1566, 0.0557, 0.7604], ["O", "4e", 0.1961, 0.6929, 0.7114], ["O", "4e", 0.2197, 0.2482, 0.6932], ["O", "4e", 0.3086, 0.0201, 0.1636], ["O", "4e", 0.3123, 0.0929, 0.5081], ["O", "4e", 0.331, 0.6574, 0.4691]]}}, "measured": ["Measured at 293 K: a = 5.395 Å, b = 12.944 Å, c = 8.527 Å and β = 124.87° (Nguyen and Halasyamani, Inorganic Chemistry, 2012; COD 4330276). The relaxed volume is 1.5% smaller. In the measured cell, the relaxed fractional coordinates put every atom within 0.12 Å of its measured place."], "notes_on_the_results": {"notes": ["Relaxed Li₂WO₃(TeO₃): space group P2_1/c, 40 atoms in the primitive cell, 12.03 Å³ per atom, 5.82 g/cm³", "Neighbours: Li1 has 5 O (4 at 1.92 to 2.09 and 1 at 2.68 Å) [1 more O at 3.00 Å]. Li2 has 5 O at 1.94 to 2.35 Å. W has 6 O (3 at 1.77 to 1.82 and 3 at 2.08 to 2.28 Å) [WO₆ octahedron, uneven bonds, angles 76 to 103°]. Te has 4 O (1 at 1.90, 2 at 1.96 and 1 at 2.40 Å) [TeO₃ trigonal pyramid]. O1 has 1 W at 1.82 Å, 2 Li at 1.94 and 2.35 Å and 1 Te at 2.40 Å. O2 has 1 Te at 1.96 Å, 1 W at 2.08 Å and 1 Li at 2.13 Å. O3 has 1 Te at 1.90 Å, 2 Li at 2.07 and 2.68 Å and 1 W at 2.28 Å. O4 has 1 W at 1.77 Å and 2 Li at 1.94 and 1.98 Å. O5 has 1 W at 1.77 Å and 1 Li at 1.92 Å. O6 has 1 Te at 1.96 Å, 2 Li at 2.09 and 2.12 Å and 1 W at 2.09 Å. The shortest Li–Li distance is 2.88 Å and Li–W 3.13 Å.", "Formation energy: −1.924 eV per atom, from bcc Li (space group Im-3m), bcc W (space group Im-3m), trigonal Te (space group P3_121) and O₂ molecules.", "Magnetism: no moments survive from a start with parallel spins.", "Band gap (PBEsol): 3.40 eV, indirect, from Γ to a point near k = (0, 0, 0.33). The least direct gap is 3.44 eV, at Γ. Here k is in the reciprocal axes of the conventional cell."]}, "run_times": {"this_calculation": ["The learned potential PET-MAD, first guess at the structure, which DFT may not use (40 atoms): 13 s on 4 vCPUs (Intel Xeon).", "PBEsol single point (40 atoms, 20 k-points, spin-polarised): 56 s on 4 vCPUs (Intel Xeon).", "PBEsol single point (40 atoms, 80 k-points): 28 s on 16 vCPUs (AMD EPYC).", "PBEsol relaxation (40 atoms, 20 k-points, 10 steps): 23 s on 16 vCPUs (AMD EPYC).", "PBEsol single point with band energies, 2 runs (40 atoms, 20 k-points): 11 s (bands at 22 k-points) and 18 s (bands at 81 k-points) on 16 vCPUs (AMD EPYC).", "Together these used 26 vCPU-minutes."]}}